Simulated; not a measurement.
{"material": "amorphous Hf₄₈Y₃₅Al₁₁Ti₆ oxide", "nominal_atomic_percent": {"Al": 3.97, "Hf": 17.33, "O": 63.9, "Ti": 2.17, "Y": 12.64}, "how_its_cells_were_made": "The learned potential PET-MAD-S 1.6 cooled 6 melts of about 99 atoms (starting temperature 3900 to 4500 K) at 87 to 99 K/ps, with its pressure corrected to DFT's, to 45% of their starting temperature, and then to 300 K in a few ps. VASP, in r²SCAN+rVV10 without spin, then relaxed each glass's atoms and volume at 0 K. Springs kept the hot anions from pairing. So fast a quench leaves more disorder than a real glass has, and the composition may really crystallise or unmix.", "cell": "Number 1 of 6. One cell's values scatter about the glass's.", "atoms_in_the_cell": {"Al": 4, "Hf": 17, "O": 62, "Ti": 2, "Y": 12}, "structure": {"method": "A learned potential's quench, last relaxed in r²SCAN+rVV10 by our DFT code.", "cubic_cell_side_angstrom": 10.681, "positions_angstrom": {"Al": [[5.43, 0.15, 9.25], [0.61, 3.4, 0.33], [6.47, 4.51, 0.99], [6.01, 8.38, 8.44]], "Hf": [[10.22, 1.23, 2.64], [7.6, 8.88, 3.85], [5.21, 7.54, 0.51], [0.72, 10.08, 6.06], [2.44, 8.18, 8.69], [9.77, 6.46, 5.39], [0.42, 4.38, 3.26], [4.24, 4.84, 3.26], [10.67, 0.24, 10.2], [3.89, 8.21, 3.44], [8.19, 2.38, 9.82], [9.53, 8.04, 8.75], [0.24, 5.27, 8.87], [8.83, 6.22, 1.4], [0.3, 8.99, 2.94], [7.85, 3.9, 3.93], [5.91, 6.61, 5.56]], "O": [[3.21, 9.71, 4.54], [7.98, 4.31, 1.82], [2.25, 0.73, 6.57], [1.64, 9.91, 9.57], [9.88, 3.68, 9.81], [3.91, 3.56, 4.82], [9.42, 9.28, 10.3], [9.35, 1.0, 8.94], [10.41, 7.48, 1.82], [7.75, 7.94, 2.06], [7.32, 2.41, 5.36], [2.29, 5.0, 2.68], [3.48, 1.14, 2.36], [7.66, 7.64, 8.25], [4.99, 1.05, 5.15], [1.2, 1.9, 10.16], [1.76, 4.63, 10.21], [9.17, 6.19, 9.97], [0.8, 2.67, 1.99], [10.64, 4.95, 1.32], [1.24, 3.14, 4.86], [7.88, 7.29, 5.16], [6.52, 10.08, 7.94], [4.2, 9.29, 8.75], [2.06, 8.82, 6.87], [10.2, 1.29, 6.27], [7.66, 10.45, 5.12], [9.3, 5.57, 3.48], [4.75, 1.16, 7.87], [10.52, 8.4, 4.83], [2.12, 8.33, 2.35], [6.07, 5.13, 6.94], [9.63, 2.78, 3.79], [9.1, 4.41, 5.73], [2.42, 6.15, 7.93], [9.97, 9.49, 7.4], [5.27, 7.96, 6.83], [4.46, 6.57, 2.16], [4.1, 0.86, 10.33], [3.27, 7.22, 10.45], [0.75, 0.21, 4.07], [6.23, 5.12, 4.03], [6.24, 9.01, 10.24], [4.55, 9.1, 1.69], [0.85, 5.72, 4.84], [0.72, 7.27, 9.53], [6.78, 6.17, 0.56], [4.91, 3.93, 1.51], [7.44, 2.5, 7.99], [5.38, 6.68, 9.21], [5.73, 8.35, 4.24], [0.66, 3.91, 7.35], [6.71, 0.97, 10.41], [3.93, 6.38, 4.76], [6.57, 10.58, 2.73], [9.18, 10.04, 2.83], [6.69, 2.45, 2.97], [3.58, 3.6, 7.78], [9.21, 1.28, 0.85], [10.01, 6.42, 7.4], [0.69, 10.51, 1.47], [6.63, 3.79, 10.09]], "Ti": [[6.57, 1.06, 4.25], [10.42, 3.05, 5.96]], "Y": [[3.76, 5.16, 9.25], [7.76, 9.97, 0.89], [7.26, 5.56, 8.8], [2.83, 1.42, 4.38], [2.48, 4.84, 6.07], [1.63, 6.51, 1.08], [5.53, 2.9, 6.71], [8.21, 0.57, 7.11], [2.74, 1.67, 8.53], [5.28, 1.68, 1.39], [2.86, 10.28, 0.94], [4.29, 9.96, 6.5]]}}, "density": {"method": "The volume that VASP's r²SCAN+rVV10 gave after the learned potential's quench.", "known_error": "It was 4% from the measured density (root mean square) in 45 oxide glasses and dense films.", "g_per_cm3": 7.22}, "thermal_conductivity": {"method": "Calculated by the harmonic theory of Allen and Feldman, in r²SCAN+rVV10 without spin, by our plane-wave PAW DFT code. That relaxed the cell's atoms again at its volume, to 0.003 eV/Å, and found its force constants by perturbation theory, at 500 eV and Γ. They were interpolated to 4×4×4 wavevectors, with the long-ranged forces of the Born charges. A mode's diffusivity sums its couplings to the others by the heat flux, and we gave that sum's delta function a Gaussian's standard deviation of 1.2 meV, which is four spacings of the lower half of the modes. The modes have Bose–Einstein statistics, and the structure is frozen at every temperature. Anharmonicity, the long free paths of sound waves, any electrons' heat and a film's interfaces are left out.", "known_error": "It usually reads low, and it failed its check on films. For about 55 bulk oxide glasses at room temperature, it gave a median 0.8 of the measured value, and 0.65 to 1.1 for eight in ten. About a quarter of those were measured as diffusivities, which we multiplied by our own heat capacities. For 19 oxide and nitride films the median was 0.8 too, but that range was 0.5 to 1.6, and it predicted the changes between one laboratory's films no better than assuming none. In–Zn and In–Ga–Zn oxides read 0.45 to 0.75, and no oxide of Hf or Zr could be checked. Other temperatures are nearly unchecked, and the cold values can be much lower still, as Si₃N₄'s was at 100 K.", "at_300_k_w_per_m_k": 0.853, "along_x_y_and_z_at_300_k_w_per_m_k": [0.836, 0.862, 0.861], "by_temperature_w_per_m_k": {"100 K": 0.413, "150 K": 0.578, "200 K": 0.701, "250 K": 0.79, "300 K": 0.853, "400 K": 0.931, "500 K": 0.975, "600 K": 1.0}}, "dielectric_response": {"method": "Perturbation theory in r²SCAN+rVV10 by our DFT code, on a shifted 2×2×2 mesh, with the ions' part from the harmonic modes at Γ. One soft mode can dominate that part in a cell.", "known_error": "These weren't themselves checked against measurements. In 356 oxide cells both constants were a median 2% above those of a method in VASP, whose static constant erred by about 25% against measured oxides. That one was 1.6 to 1.8 times too high for five of nine films with much La or Zr, and only 0.4 to 0.6 of the four highest measured constants, those of Nb₂O₅, SrTa₂O₆, LaLuO₃ and a bismuth borate.", "electronic_dielectric_constant": 4.13, "static_dielectric_constant": 18.6, "mean_born_charges_e": {"Al": 3.02, "Hf": 5.0, "O": -2.45, "Ti": 4.16, "Y": 3.85}}, "run_times": ["r²SCAN+rVV10 relaxation, perturbation theory with a field and Allen–Feldman sums in our DFT code (97 atoms): 621 s on 16 vCPUs (AMD EPYC)."]}